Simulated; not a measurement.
{"title": "Next cycle's ligand exchange, on α-cristobalite SiO₂(101) with 4.9 single silanols per nm²: first LaCp₃ binds at O–H and loses Cp as CpH; then H₂O replaces the grafted group's Cp with OH, releasing CpH (twice); and in this step TiCl₄ binds at the grafted group's O–H and loses Cl as HCl", "sort": "next cycle's ligand exchange", "process": "Steps of this sort occur in a precursor's half-cycle of atomic layer deposition. These molecules and this surface are one of many combinations that were calculated for comparison, and need not be a working process.", "equation": "La–O–H* + TiCl₄ → La–O–TiCl₃* + HCl", "notation": "A star marks what is bound to the surface. The atoms before a grafted atom count the surface's hydrogens that its ligands have taken, and it may be bonded to more. Cp is cyclopentadienyl.", "surface": "α-cristobalite SiO₂(101) with 4.9 single silanols per nm², carrying the product of O–H* + LaCp₃ → O–La(C₅H₅)₂* + CpH, and then of O–La(C₅H₅)₂* + H₂O → O–La(C₅H₅)(OH)* + CpH, and then of O–La(C₅H₅)(OH)* + H₂O → O–La(OH)₂* + CpH. Its La atom is bonded to two O and two OH of the face's own", "molecules": ["LaCp₃, tris(cyclopentadienyl)lanthanum", "H₂O, water", "TiCl₄, titanium tetrachloride", "HCl, hydrogen chloride"], "series": [{"series": "on α-cristobalite SiO₂(101) with 4.9 single silanols per nm²: first LaCp₃ binds at O–H and loses Cp as CpH; then H₂O replaces the grafted group's Cp with OH, releasing CpH (twice); and in this step MCl₄ binds at the grafted group's O–H and loses Cl as HCl", "what_changes": "the central atom M", "here": "Ti"}, {"series": "on α-cristobalite SiO₂(101) with 4.9 single silanols per nm²: first LaCp₃ binds at O–H and loses Cp as CpH; then H₂O replaces the grafted group's Cp with OH, releasing CpH (twice); and in this step TiL₄ binds at the grafted group's O–H and loses L as HL", "what_changes": "the ligand L", "here": "Cl"}, {"series": "on α-cristobalite SiO₂(101) with 4.9 single silanols per nm², at a grafted M–OH: TiCl₄ binds at O–H and loses Cl as HCl", "what_changes": "the hydroxide or amide that is grafted beneath", "here": "La(OH)₂"}], "method": {"slab": "The slab was cut from the bulk crystal, with two sheets of tetrahedra. Its lowest layers are held at the bulk's places, and their cut bonds are capped with H. Its top was annealed with the learned potential PET-MAD-S 1.6, and r²SCAN+rVV10 then chose among several forms. The cell has r²SCAN+rVV10's own lattice constants. For this record DFT relaxed all but the 40 held atoms of the slab's 116 (LaSi₃₂H₁₇O₆₆), in a periodic cell of 12.86 by 12.86 Å at 99° (1.63 nm²) that is 25 Å high. Any DFT that went into making the slab beforehand, as for its lattice constants, was done in our DFT code, another plane-wave PAW code.", "dft": "Plane-wave PAW DFT in VASP 6.6.1, with a cutoff of 500 eV, the Γ point alone, Gaussian smearing of 0.01 eV and a dipole correction. Each gas is one molecule in a box, at the same cutoff. The PAW datasets are VASP's Cl_h, H_GW, La_GW, O_GW_new, Si and Ti_sv_GW, whose projectors are applied in real space on slabs. Structures were converged on r²SCAN+rVV10's own forces, to 0.03 eV/Å unless a doubt says otherwise, by our optimiser, in which a learned potential only chooses the next point. Each energy is then a single point from a fresh start, with its total moment held at a whole number. Where a closed shell on a slab had orbitals that polarise easily, or a narrow gap, a start with opposed moments was tried too, and a triplet if that won, if the gap was narrow or, in r²SCAN+rVV10, if one atom had filled and empty levels close together. A molecule with a small gap was tried at other total moments. Other methods began from r²SCAN+rVV10's moments, and on a slab kept an open shell's total. The lowest state is given, and that search can miss a lower one. The values in HSE06-D3(BJ), rev-vdW-DF2 and RPBE are such single points on r²SCAN+rVV10's structures, and not those methods' own minima or saddles. RPBE has no dispersion term, so can put a state that dispersion binds, as it does a large adsorbed molecule, far too high. Short launches in RPBE start each run, seed its spins, and print the charges of r²SCAN+rVV10's orbitals, which they then hold still. Their energies and forces, of which VASP can warn, aren't used.", "search": "Paths were searched with the potential PET-MAD (PET-MAD-S 1.6, learned from r²SCAN without spin), with D3(BJ) added. From 4 choices of reacting atoms it relaxed 224 poses with the bonds half made, tried to climb from 34 of them to saddles, and drove the bonds from 20 other starts, and found 39 paths, repeats included. A second learned potential made 158 further searches for saddles and relaxed 200 poses of the adsorbed gas. The path that is given began as the second potential's proposal. 8 of the lowest paths were then tried in DFT. The record gives one that runs downhill from the gas if there is one, and otherwise the lowest, preferring those without side reactions. Each saddle has a negative curvature in DFT, and was followed down on both sides. A lower path, or another reaction altogether, may exist. Any barrier between the gas and the path's start wasn't searched for in DFT.", "zero_point_terms": "They are harmonic, from the vibrations of 10 atoms at and around the reacting bonds, with all the others held. Each is for r²SCAN+rVV10's own states, and needn't suit a method whose value is between others. DFT's are from central differences of 0.03 Å, which soften the turning of an X–H, so that a free H₂'s or HF's reads up to about 200i cm⁻¹. "}, "known_errors": ["This sort of step missed our check against measurements. Against 4 measured apparent activation energies, of silanes with silica's OH and of water with Al–CH₃, with zero-point terms added, r²SCAN+rVV10 was off by 0.27 eV on average (31% of their mean size), and too low in 2. On the same structures the error was 0.26 eV (30%) in HSE06-D3(BJ), 0.28 eV (33%) in rev-vdW-DF2, 0.48 eV (56%) in RPBE. Of 5 differences over 0.3 eV between those cases, r²SCAN+rVV10 had the right sign in 3, and was off by 0.45 eV (55%) on average. One reference was measured in supercritical CO₂, and one is our slope through two measured rates. No barrier of a metal precursor, or on a nitride, was checked. As a rough test of energies, one molecule's ligand exchanges in r²SCAN+rVV10 released this share of a whole cycle's measured heat, which includes the film's condensation: 72% for Al₂O₃. These checks, and any counts of repeated searches, are from calculations in our DFT code, another code. On our DFT code's structures for 81 cases, VASP's barriers and energies differed from that code's by a mean 0.016 eV in r²SCAN+rVV10 (1.4% of their mean size), by 0.009 eV or less in HSE06-D3(BJ) and RPBE (under 1%), and by 0.031 eV in rev-vdW-DF2 (3%). In the 38 quickest of 64 cases that were repeated whole, r²SCAN+rVV10's values differed by a median 0.013 eV (1%). But three of those searches ended with another path or site, and had values up to fourfold, or 1.5 eV, apart.", "In 97 random steps of this kind, searched with one potential, a second search with twice the tries found a path more than 0.1 eV lower, or one with no barrier, in 16, where barriers averaged 0.9 eV. Three slower ones hadn't ended, and neither search can find a mechanism that wasn't among its routes.", "In our DFT code, a finer k-mesh moved barriers and reaction energies by under 0.01 eV on average (under 1%), and by 0.17 eV at most.", "Energies are electronic ones, extrapolated to no smearing, with no zero-point, thermal or entropy terms and no spin–orbit coupling. They hold for this slab and coverage, and the slab's size wasn't varied for this case."], "doubts": ["Some of these results are doubtful; see the notes after them."], "reacting_bonds": {"site_and_mechanism": "at an OH bonded to one La, with that group's own hydrogen", "bonds_to_form": ["H116–Cl118", "Ti117–O115"], "bonds_to_break": ["O115–H116"], "bonds_free_to_break_or_stay": ["Ti117–Cl118"]}, "outcome": "One saddle was found on the path. The path's largest rise is from the path's start to the products apart.", "values": [{"quantity": "barrier", "definition": "The energy of the saddle less that of the path's start.", "eV": null}, {"quantity": "saddle's energy from the gas", "definition": "The energy of the saddle less that of the reactants apart. It's negative where the saddle lies below the gas's level.", "eV": null}, {"quantity": "reverse barrier", "definition": "The energy of the saddle less that of the path's end.", "eV": null}, {"quantity": "largest rise", "definition": "Each method's own largest rise from one state to a later one, between the reactants and the products, among the states that it calculated. In r²SCAN+rVV10 it's from the path's start to the products apart.", "eV": null}, {"quantity": "adsorption energy", "definition": "The energy of the path's start less that of the reactants apart. It's negative where the gas binds, before it reacts. Only places near the reacting sites were searched.", "eV": {"r²SCAN+rVV10": -1.92, "HSE06-D3(BJ)": -2.0, "rev-vdW-DF2": -1.68, "RPBE": -0.76}, "agreement": "The slab's 3 methods with dispersion agree on the sign, and span 0.32 eV, or 17% of r²SCAN+rVV10's value. RPBE, without dispersion, has the same sign as r²SCAN+rVV10.", "zero_point_term_to_add_eV": {"r²SCAN+rVV10": 0.07}}, {"quantity": "reaction energy", "definition": "The energy of the products apart less that of the reactants apart. It's negative where the step releases energy. The surface after was relaxed from this path's end, and may not be in its lowest form.", "eV": {"r²SCAN+rVV10": -1.02, "HSE06-D3(BJ)": -1.17, "rev-vdW-DF2": -0.91, "RPBE": -0.55}, "agreement": "The slab's 3 methods with dispersion agree on the sign, and span 0.26 eV, or 25% of r²SCAN+rVV10's value. RPBE, without dispersion, has the same sign as r²SCAN+rVV10.", "zero_point_term_to_add_eV": {"r²SCAN+rVV10": -0.07}}, {"quantity": "reaction energy to the lowest product found", "definition": "The same equation's energy, to the lowest product of a separate search over sites and conformers, which a learned potential proposed and DFT relaxed. No path to that product was calculated. This case's series take this value. Its route or site, before it relaxed: from another case's search, with the protons on and beside the graft free to move. In it O98 is bonded to Si74 and La112; H102 is bonded to O115; O113 is bonded to Ti117 and La112; H114 is bonded to O115; O115 is bonded to H102, H114 and La112; Ti117 is bonded to O113, Cl119, Cl120 and Cl121.", "eV": {"r²SCAN+rVV10": -1.42, "HSE06-D3(BJ)": -1.49, "rev-vdW-DF2": -1.29, "RPBE": -0.92}, "agreement": "The slab's 3 methods with dispersion agree on the sign, and span 0.20 eV, or 14% of r²SCAN+rVV10's value. RPBE, without dispersion, has the same sign as r²SCAN+rVV10."}, {"quantity": "reaction energy before anything leaves", "definition": "The energy of the path's end less that of the reactants apart.", "eV": {"r²SCAN+rVV10": -1.36, "HSE06-D3(BJ)": -1.47, "rev-vdW-DF2": -1.22, "RPBE": -0.46}, "agreement": "The slab's 3 methods with dispersion agree on the sign, and span 0.25 eV, or 18% of r²SCAN+rVV10's value. RPBE, without dispersion, has the same sign as r²SCAN+rVV10.", "zero_point_term_to_add_eV": {"r²SCAN+rVV10": -0.03}}, {"quantity": "desorption energy of what leaves", "definition": "The energy of the products apart less that of the path's end. It includes the surface's relaxation afterwards, and no barrier to it was searched for.", "eV": {"r²SCAN+rVV10": 0.33, "HSE06-D3(BJ)": 0.31, "rev-vdW-DF2": 0.31, "RPBE": -0.09}, "agreement": "The slab's 3 methods with dispersion agree on the sign, and span 0.02 eV, or 6% of r²SCAN+rVV10's value. RPBE, without dispersion, has the opposite sign to r²SCAN+rVV10.", "zero_point_term_to_add_eV": {"r²SCAN+rVV10": -0.05}}], "notes": ["In the search for the lowest product the protons around the graft could move. So its bridging O usually keeps an H, with a neighbouring group having lost one instead, and the graft can gain a further bond to the surface. The equation shows neither.", "No rate is given, since the barrier or the vibrations that were calculated don't support one.", "HSE06-D3(BJ)'s exact exchange is on VASP's coarser grid (PRECFOCK = Fast). "], "states": {"about": "All of these are r²SCAN+rVV10's, unless a key names another method. An atom's number is its place in the cell, and a bonded neighbour is any atom within about 1.3 times the sum of the covalent radii, which at a saddle can be a mere contact. Energies count from the surface before the step, with any arriving gas far away. An imaginary wavenumber is from DFT's curvature along a direction that the optimiser's model gave, so its size is roughly a lower limit. Stiff vibrations are the harmonic ones above 1300 cm⁻¹, of the atoms around the reacting bonds alone. A slab's gap and edges are those of the whole thin slab at its k-points, surface states and underside included, so they aren't the material's own. Where a molecule has no bound empty level, its LUMO is a state of its box. The dipole is the whole cell's, and is positive where its positive end is on top. Bader's charges are from VASP's smooth valence density, in basins that critic2 found, and in tests lay up to 0.23 e from those of our DFT code (about 6% of Si's, and 10% of H's). ", "in_order": [{"state": "the surface before the step", "is": "a minimum", "lengths_Å": {"O115–H116": 0.96}, "stiff_vibrations_per_cm": [2874, 3186, 3855], "bonded_neighbours_Å": {"O115": "H116 0.96, La112 2.24", "H116": "O115 0.96"}, "bader_charges_e": {"O115": -1.36, "H116": 0.64}, "gap_eV": {"r²SCAN+rVV10": 5.7, "HSE06-D3(BJ)": 6.73}, "band_edges_from_the_vacuum_eV": {"r²SCAN+rVV10": {"highest_filled": -7.07, "lowest_empty": -1.37}, "HSE06-D3(BJ)": {"highest_filled": -7.95, "lowest_empty": -1.23}}, "dipole_e_Å": 0.16}, {"state": "the arriving gas", "is": "a molecule of TiCl₄", "lengths_Å": {"Ti117–Cl118": 2.17}, "bonded_neighbours_Å": {"Ti117": "Cl121 2.17, Cl120 2.17, Cl118 2.17, Cl119 2.17", "Cl118": "Ti117 2.17"}, "bader_charges_e": {"Ti117": 2.01, "Cl118": -0.5}, "homo_lumo_gap_eV": {"r²SCAN+rVV10": 4.08, "HSE06-D3(BJ)": 5.12}}, {"state": "the path's start", "is": "a minimum", "energy_eV": -1.92, "lengths_Å": {"H116–Cl118": 2.53, "Ti117–O115": 1.91, "O115–H116": 0.97, "Ti117–Cl118": 2.32}, "stiff_vibrations_per_cm": [3079, 3616, 3704], "bonded_neighbours_Å": {"O115": "H116 0.97, Ti117 1.91, La112 2.51", "H116": "O115 0.97", "Ti117": "O115 1.91, Cl121 2.20, Cl120 2.20, Cl118 2.32, Cl119 2.40", "Cl118": "Ti117 2.32"}, "bader_charges_e": {"O115": -1.26, "H116": 0.65, "Ti117": 2.11, "Cl118": -0.61, "sum over the atoms from the gas": -0.17}, "gap_eV": {"r²SCAN+rVV10": 3.15, "HSE06-D3(BJ)": 4.31}, "dipole_e_Å": -0.38, "other_bonds_since_the_reactants": "La112–Cl119 formed, and H109–La112 parted"}, {"state": "the saddle", "is": "a saddle", "lengths_Å": {"H116–Cl118": 1.61, "Ti117–O115": 1.77, "O115–H116": 1.15, "Ti117–Cl118": 3.26}, "angles_deg": {"O115–H116–Cl118": 161, "Ti117–Cl118–H116": 41, "H116–O115–Ti117": 101, "Cl118–Ti117–O115": 57}, "stiff_vibrations_per_cm": [1311, 3492, 3663], "bonded_neighbours_Å": {"O115": "H116 1.15, Ti117 1.77, La112 2.50", "H116": "O115 1.15, Cl118 1.61", "Ti117": "O115 1.77, Cl121 2.18, Cl120 2.19, Cl119 2.23", "Cl118": "H116 1.61"}, "bader_charges_e": {"O115": -1.16, "H116": 0.57, "Ti117": 2.07, "Cl118": -0.65}, "gap_eV": {"r²SCAN+rVV10": 2.94, "HSE06-D3(BJ)": 3.99}, "dipole_e_Å": -0.16, "other_bonds_since_the_reactants": "La112–Cl119 formed, and H109–La112 parted"}, {"state": "the path's end", "is": "a minimum", "energy_eV": -1.36, "lengths_Å": {"H116–Cl118": 1.31, "Ti117–O115": 1.7, "O115–H116": 1.77, "Ti117–Cl118": 3.92}, "stiff_vibrations_per_cm": [2459, 3255, 3650], "bonded_neighbours_Å": {"O115": "Ti117 1.70, La112 2.46", "H116": "Cl118 1.31", "Ti117": "O115 1.70, Cl121 2.20, Cl120 2.21, Cl119 2.26", "Cl118": "H116 1.31"}, "bader_charges_e": {"O115": -1.07, "H116": 0.4, "Ti117": 2.04, "Cl118": -0.41}, "gap_eV": {"r²SCAN+rVV10": 3.9, "HSE06-D3(BJ)": 5.22}, "dipole_e_Å": -0.21, "other_bonds_since_the_reactants": "La112–Cl119 formed, and H109–La112 parted"}, {"state": "the surface after the step", "is": "a minimum", "lengths_Å": {"Ti117–O115": 1.67}, "stiff_vibrations_per_cm": [3101, 3633], "bonded_neighbours_Å": {"O115": "Ti117 1.67, La112 2.43", "Ti117": "O115 1.67, Cl121 2.21, Cl120 2.25, Cl119 2.27"}, "bader_charges_e": {"O115": -1.01, "Ti117": 2.04}, "gap_eV": {"r²SCAN+rVV10": 3.77, "HSE06-D3(BJ)": 5.11}, "band_edges_from_the_vacuum_eV": {"r²SCAN+rVV10": {"highest_filled": -7.64, "lowest_empty": -3.87}, "HSE06-D3(BJ)": {"highest_filled": -8.5, "lowest_empty": -3.38}}, "dipole_e_Å": -0.16, "other_bonds_since_the_reactants": "La112–Cl119 formed, and H109–La112 parted"}, {"state": "the leaving gas", "is": "a molecule of HCl", "lengths_Å": {"H116–Cl118": 1.28}, "stiff_vibrations_per_cm": [2977], "bonded_neighbours_Å": {"H116": "Cl118 1.28", "Cl118": "H116 1.28"}, "bader_charges_e": {"H116": 0.3, "Cl118": -0.3}, "homo_lumo_gap_eV": {"r²SCAN+rVV10": 7.79, "HSE06-D3(BJ)": 8.3}}]}, "structures": {"about": "Positions in Å of the reacting groups and the atoms that hold them, with the vacuum along +z. The slab is periodic in its plane, so two bonded atoms may be printed a cell apart. The minima and saddles are r²SCAN+rVV10's.", "the path's start": "La112 4.67 0.45 15.18; O115 6.89 1.56 15.53; H116 7.70 1.38 15.02; Ti117 7.08 3.00 16.77; Cl118 9.27 3.11 16.01; Cl119 4.86 2.32 17.38; Cl120 6.45 4.98 16.05; Cl121 7.70 2.93 18.88", "the saddle": "La112 4.65 0.47 15.16; O115 6.56 1.94 15.82; H116 7.68 2.13 15.64; Ti117 6.17 3.26 16.95; Cl118 9.16 2.79 15.74; Cl119 4.05 2.67 17.34; Cl120 6.18 5.23 15.97; Cl121 7.19 3.15 18.87", "the path's end": "La112 4.66 0.50 15.18; O115 6.43 2.11 15.77; H116 8.19 2.10 15.60; Ti117 5.94 3.33 16.85; Cl118 9.49 2.29 15.54; Cl119 3.94 2.48 17.45; Cl120 5.80 5.26 15.79; Cl121 7.33 3.43 18.55"}, "notes_on_the_results": {"doubts": ["The prepared hydroxide is metastable. "]}, "run_times": ["search for the lowest product with the learned potential PET-MAD and D3(BJ), 4 runs (121 to 143 atoms): 445 to 735 s each on 16 vCPUs (AMD EPYC).", "first guesses at the step's saddles with the learned potential PET-MAD and D3(BJ), 4 runs (121 to 143 atoms): 536 to 854 s each on 16 vCPUs (AMD EPYC).", "relaxations with a learned potential, and not DFT, 5 runs (116 to 132 atoms): 24 to 58 s each on one shared H100.", "checks of the proposed structures with the learned potential PET-MAD and D3(BJ), 5 runs (121 to 143 atoms): 55 to 393 s each on 8 vCPUs (AMD EPYC, Intel Xeon).", "r²SCAN+rVV10 relaxation in VASP, with the learned potential PET-MAD choosing the steps (112 atoms): 765 s on 16 vCPUs (AMD EPYC).", "r²SCAN+rVV10 single point in VASP, after a rough start in RPBE, 29 runs (112 to 132 atoms): 249 to 2,026 s each on 32 vCPUs (AMD EPYC, Intel Xeon).", "r²SCAN+rVV10 relaxation of a molecule in VASP, with the learned potential PET-MAD choosing the steps, 4 runs (2 to 31 atoms): 92 to 3,383 s each on 8 vCPUs (AMD EPYC, Intel Xeon).", "r²SCAN+rVV10 single point of a molecule in VASP, after a rough start in RPBE, 4 runs (2 to 31 atoms): 86 to 717 s each on 8 vCPUs (AMD EPYC, Intel Xeon).", "r²SCAN+rVV10 relaxation in VASP, with the learned potential PET-MAD choosing the steps, 25 runs (116 to 132 atoms): 393 to 1,885 s each on 32 vCPUs (AMD EPYC, Intel Xeon).", "search for the step's paths with the learned potential PET-MAD and D3(BJ) (121 atoms): 5,180 s on 16 vCPUs (AMD EPYC).", "searches for saddles and their ends with a learned potential, and not DFT, 3 runs (121 atoms): 26 to 60 s each on one shared H100.", "turning groups about their bonds, with no energies: 3 s on 4 vCPUs (AMD EPYC).", "r²SCAN+rVV10 search for saddles and their ends in VASP, with the learned potential PET-MAD choosing the steps (121 atoms): 19,977 s on 32 vCPUs (AMD EPYC).", "relaxations with the learned potential PET-MAD and D3(BJ), 2 runs (119 atoms): 95 to 238 s each on 16 vCPUs (AMD EPYC).", "rev-vdW-DF2 single point in VASP, after a rough start in RPBE, 6 runs (116 to 121 atoms): 342 to 1,012 s each on 16 vCPUs (AMD EPYC, Intel Xeon).", "RPBE single point in VASP, after a rough start in RPBE, 6 runs (116 to 121 atoms): 432 to 740 s each on 16 vCPUs (AMD EPYC, Intel Xeon).", "HSE06-D3(BJ) single point in VASP, after a rough start in RPBE, 6 runs (116 to 121 atoms): 405 to 4,230 s each on 32 vCPUs (AMD EPYC, Intel Xeon).", "rev-vdW-DF2 single point of a molecule in VASP, after a rough start in RPBE, 2 runs (2 to 5 atoms): 39 to 841 s each on 8 vCPUs (AMD EPYC).", "RPBE single point of a molecule in VASP, after a rough start in RPBE, 2 runs (2 to 5 atoms): 21 to 155 s each on 8 vCPUs (AMD EPYC).", "HSE06-D3(BJ) single point of a molecule in VASP, after a rough start in RPBE, 2 runs (2 to 5 atoms): 31 to 67 s each on 8 vCPUs (AMD EPYC).", "r²SCAN+rVV10 force constants by finite differences in VASP, 5 runs (116 to 121 atoms): 3,001 to 9,339 s each on 32 vCPUs (AMD EPYC, Intel Xeon).", "r²SCAN+rVV10 force constants by finite differences in VASP, 2 runs (2 to 5 atoms): 700 to 1,065 s each on 8 vCPUs (AMD EPYC, Intel Xeon)."]}